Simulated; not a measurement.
{"formula": "Na2Co2TeO6", "space_group": "C2/m", "property": "band gap", "method": {"name": "HSE06, without phonons or spin–orbit coupling, but for the values that name the coupling", "program": "dft", "known_error": "In our tests on 44 magnetic insulators of 3d metals, HSE06 missed the measured gap, mostly an edge of absorption, by 0.7 eV on average, and was usually too wide."}, "notes": ["Whether the gap is direct is judged in the zone of the magnetic cell, which is twice as large as the crystal's primitive cell and folds its bands.", "Excitations within a partly filled d shell can absorb light far below this gap.", "That is with the moments along c, and is only an estimate, since a magnet's band edges may be other states in the two methods.", "The remaining notes are on the crystal's structure and ground state.", "r²SCAN+U can choose the wrong magnetic order, or give one to a crystal that really has none."], "values": {"band_gap_eV": 3.0, "gap_type": "direct", "least_direct_gap_eV": 3.0, "band_gap_with_spin_orbit_eV": 3.0, "sizes_of_the_largest_moments_within_atomic_spheres_μB": {"Co": 2.62}}, "measured": ["Measured: ordered moment 1.83 μB (for Co, 1.6 K, neutron powder diffraction)."], "structure": {"cell": {"a": 5.368, "b": 9.081, "c": 5.749, "beta": 109.62}, "sites": [["Na", "4g", 0, 0.1781, 0], ["Co", "4h", 0, 0.3358, 0.5], ["Te", "2c", 0, 0, 0.5], ["O", "4i", 0.2322, 0, 0.3041], ["O", "8j", 0.2201, 0.1569, 0.6961]], "relaxed_in": "r²SCAN+U (U = 2.3 eV on Co)", "starting_structure": "a calculated one from the Open Quantum Materials Database"}, "ground_state": {"method": "r²SCAN+U", "program": "dft", "energy_above_hull_meV_per_atom": 0, "band_gap_eV": 2.18, "band_gap_with_spin_orbit_eV": 2.18, "magnetic_order": "antiferromagnetic"}, "notes_on_the_results": {"notes": ["Spin–orbit coupling doesn't change the gap in r²SCAN+U on this structure, and so is taken not to change HSE06's."]}, "run_times": {"this_property": ["HSE06 single point with band energies (22 atoms, 32 k-points, bands at 4 k-points, spin-polarised): 2.9 min on 16 vCPUs (Intel Xeon)."]}}